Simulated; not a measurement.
{"formula": "Sc1.5Zr1.5Fe2Si3", "space_group": "Cmcm", "property": "random alloy", "of": {"alloy": "(Sc1-xZrx)3Fe2Si3", "x": 0.5}, "method": {"name": "r²SCAN on a special quasirandom cell of 64 atoms, at 0 K and without the entropy of mixing", "program": "The DFT code, and icet 4.0 for the arrangement", "known_error": "We have no test on such alloys, and in our tests on eight alloys of two metals, the mixing energy missed the measured or fitted one by 17 meV per atom on average, and by 48 in Cu–Au."}, "notes": ["In our tests on metals, r²SCAN made strong magnets' moments 14% too large on average, and gave moments to many that have no magnetic order, which can also shift a mixing energy.", "Sc is spread evenly over 2 kinds of site, though real atoms may prefer one.", "r²SCAN puts the magnetic metals Cr, Fe and Co too low in energy beside many of their compounds, so one that has been made can seem unstable, most of all where that element is among its competing phases. In our tests, the formation energies of CoSb, Co₂P, Zr₂Co, HfCo₂, FeGe, FeSi and Cr₃Si lay about 0.1 to 0.2 eV per atom above measured ones, but those of Pt's alloys with Cr or Fe (CrPt₃, FePt, FePt₃ and Fe₃Pt) lay about as far below."], "values": {"mixing_energy_meV_per_atom": 8.7, "interaction_parameter_eV_per_shared_site": 0.093, "formation_energy_eV_per_atom": -0.702, "net_spin_moment_μB_per_atom": null, "mean_sizes_of_spin_moments_in_atomic_spheres_μB": {"Zr": 0.07, "Fe": 1.96}, "density_g_per_cm3": 5.19, "volume_Å3_per_atom": 16.0, "volume_above_vegards_law_percent": 0.0}, "structure": {"cell": {"a": 3.913, "b": 10.003, "c": 13.076}, "sites": [[{"Sc": 0.5, "Zr": 0.5}, "4c", 0, 0.1353, 0.25], [{"Sc": 0.5, "Zr": 0.5}, "8f", 0, 0.4197, 0.1141], ["Fe", "8f", 0, 0.2825, 0.5842], ["Si", "4c", 0, 0.833, 0.25], ["Si", "8f", 0, 0.1125, 0.0412]], "relaxed_in": "r²SCAN", "starting_structure": "one between the relaxed Sc3Fe2Si3 and Zr3Fe2Si3, both begun in the structure of Sc3Fe2Si3, which is a calculated one from the Materials Project"}, "ground_state": {"method": "r²SCAN", "program": "dft", "energy_above_hull_meV_per_atom": 29}, "notes_on_the_results": {"notes": ["Among measured and predicted phases the hull is of ZrFeSi (Pnma), Sc2FeSi2 (C2/m) and ScSi (Cmcm), and lies 20 meV per atom below the end members in this structure, from which the mixing energy is taken.", "The mixing energy takes the end members on the cell's own k-points, and would be 8.8 meV per atom with them on their usual meshes. In our tests on small cells of metals, the k-points left errors of up to 4 meV per atom in the mixing energy.", "The cell's spins were started in the antiferromagnetic order that was found for Zr3Fe2Si3. No other start was tried, so a lower state may exist, and a real alloy's spins may be disordered. The mixing energy is taken from each end member's own lowest state, which for Sc3Fe2Si3 is antiferromagnetic.", "The cell's net moment of 0.01 μB per atom doesn't count as a value, since it depends on how this one arrangement shares the atoms between the two directions of spin.", "The structure is the supercell's average, in Sc3Fe2Si3's symmetry, and the atoms lie up to 0.06 Å from its sites. A learned potential took the relaxation's first steps, and DFT finished it.", "The formation energy is relative to hcp Sc (ferromagnetic in r²SCAN, unlike the real metal; the moments lower that metal by about 40 meV per Sc atom), ω-Zr (lower in r²SCAN than its usual form), ferromagnetic bcc Fe and diamond Si."]}, "run_times": {"this_property": ["r²SCAN single point, 2 runs (16 atoms): 15 s (225 k-points, light settings) and 23 s (40 k-points, spin-polarised) on 4 vCPUs (AMD EPYC).", "r²SCAN single point, 25 runs (spin-polarised): from 12 s (16 atoms, 225 k-points, light settings) to 1.9 min (32 atoms, 240 k-points) on 16 vCPUs (AMD EPYC), summing to 15 min.", "r²SCAN relaxation, 9 runs (spin-polarised): from 31 s (16 atoms, 180 k-points, 8 steps) to 92 s (32 atoms, 80 k-points, 6 steps) on 16 vCPUs (AMD EPYC), summing to 8.7 min.", "r²SCAN relaxation, with its SCF unconverged (16 atoms, 160 k-points, spin-polarised, 1 step): 5.8 min on 16 vCPUs (AMD EPYC).", "r²SCAN relaxation (16 atoms, 160 k-points, spin-polarised, 7 steps): 21 min on 16 vCPUs (Intel Xeon).", "r²SCAN single point with band energies (16 atoms, 480 k-points, bands at 198 k-points, spin-polarised): 61 s on 16 vCPUs (AMD EPYC).", "The learned potential PET-OMat, first guess at the structure, which DFT may not use (16 atoms): 14 s on 4 vCPUs (Intel Xeon).", "r²SCAN single point, 2 runs (16 atoms): 28 s (40 k-points, spin-polarised) and 28 s (225 k-points, light settings) on 4 vCPUs (Intel Xeon).", "r²SCAN single point, 30 runs (spin-polarised): from 7 s (16 atoms, 225 k-points, light settings) to 12 min (64 atoms, 112 k-points) on 16 vCPUs, summing to 27 min.", "r²SCAN relaxation, 4 runs: from 14 s (16 atoms, 180 k-points, 7 steps) to 14 min (64 atoms, 60 k-points, spin-polarised, 7 steps) on 16 vCPUs, summing to 16 min.", "r²SCAN single point with band energies (32 atoms, 192 k-points, bands at 162 k-points, spin-polarised): 88 s on 16 vCPUs (AMD EPYC).", "The learned potential PET-OMat, relaxations of the shaken end members, with the choice of their supercell (64 atoms): 42 s on 4 vCPUs (AMD EPYC).", "icet and the learned potential PET-OMat, search for a special quasirandom structure, and its relaxation to start DFT from (64 atoms): 35 s on 4 vCPUs (AMD EPYC).", "Together these used 26 vCPU-hours.", "Its runs, timed or not, include those on its pure end members."]}}